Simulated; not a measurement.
{"material": "amorphous Si₆₃La₃₇ oxynitride with 60% N", "nominal_atomic_percent": {"La": 15.44, "N": 34.96, "O": 23.31, "Si": 26.29}, "how_its_cells_were_made": "The learned potential PET-MAD-S 1.6 cooled 6 melts of about 103 atoms (starting temperature 3800 to 4300 K) at 83 to 94 K/ps, with its pressure corrected to DFT's, to 45% of their starting temperature, and then to 300 K in a few ps. VASP, in r²SCAN+rVV10 without spin, then relaxed each glass's atoms and volume at 0 K. Springs kept the hot anions from pairing. So fast a quench leaves more disorder than a real glass has, and the composition may really crystallise or unmix.", "cells": 6, "density": {"method": "The volume that VASP's r²SCAN+rVV10 gave after the learned potential's quench.", "known_error": "It was 4% from the measured density (root mean square) in 45 oxide glasses and dense films.", "g_per_cm3": 4.55}, "thermal_conductivity": {"method": "Calculated by the harmonic theory of Allen and Feldman, in r²SCAN+rVV10 without spin, by our plane-wave PAW DFT code. That relaxed each cell's atoms again at its volume, to 0.003 eV/Å, and found its force constants by perturbation theory, at 500 eV and Γ. They were interpolated to 4×4×4 wavevectors, with the long-ranged forces of the Born charges. A mode's diffusivity sums its couplings to the others by the heat flux, and we gave that sum's delta function a Gaussian's standard deviation of 1.3 to 1.4 meV, which is four spacings of the lower half of the modes. The modes have Bose–Einstein statistics, and the structure is frozen at every temperature. Anharmonicity, the long free paths of sound waves, any electrons' heat and a film's interfaces are left out.", "known_error": "It usually reads low, and it failed its check on films. For about 55 bulk oxide glasses at room temperature, it gave a median 0.8 of the measured value, and 0.65 to 1.1 for eight in ten. About a quarter of those were measured as diffusivities, which we multiplied by our own heat capacities. For 19 oxide and nitride films the median was 0.8 too, but that range was 0.5 to 1.6, and it predicted the changes between one laboratory's films no better than assuming none. In–Zn and In–Ga–Zn oxides read 0.45 to 0.75, and no oxide of Hf or Zr could be checked. Other temperatures are nearly unchecked, and the cold values can be much lower still, as Si₃N₄'s was at 100 K.", "numerical_tests": "In tests on three to fourteen oxide cells each, other k-points, a higher cutoff or HSE06 moved the value at 300 K by under 2%. Twice the atoms moved Al₂O₃'s by 2%, and SiO₂'s by −1 ± 8%. VASP's force constants, with our own sum, agreed within 3% in two cells.", "at_300_k_w_per_m_k": 0.731, "its_standard_error_over_the_cells": 0.02, "by_cell_at_300_k_w_per_m_k": {"1": 0.662, "2": 0.72, "3": 0.734, "4": 0.795, "5": 0.726, "6": 0.75}, "thermal_diffusivity_at_300_k_mm2_per_s": 0.368, "by_temperature_w_per_m_k": {"100 K": 0.334, "150 K": 0.48, "200 K": 0.59, "250 K": 0.671, "300 K": 0.731, "400 K": 0.812, "500 K": 0.86, "600 K": 0.891}}, "minimum_thermal_conductivity": {"method": "Cahill and Pohl's formula, for comparison, with the speeds of sound from Voigt's averages of VASP's r²SCAN+rVV10 elastic constants. For those a learned potential proposed how the ions follow a strain.", "known_error": "For about 75 oxides and nitrides, the value at 300 K was a median 1.0 times the measured one, and 0.7 to 1.6 for eight in ten. Such cells' Young's moduli average about a fifth under the measured ones, so the speeds are probably a tenth low.", "longitudinal_and_transverse_speeds_km_per_s": [5.99, 3.23], "at_300_k_w_per_m_k": 1.0, "at_high_temperature_w_per_m_k": 1.2}, "thermodynamics": {"method": "Our harmonic sums over the same r²SCAN+rVV10 modes of our DFT code, at constant volume.", "known_error": "They weren't checked against measurements. They leave out anharmonicity, expansion, the glass transition and the configurational entropy.", "heat_capacity_j_per_g_k": {"100 K": 0.171, "150 K": 0.257, "200 K": 0.329, "250 K": 0.388, "300 K": 0.437, "400 K": 0.507, "500 K": 0.551, "600 K": 0.581}, "vibrational_entropy_at_300_k_j_per_k_and_mole_of_atoms": 16.6, "zero_point_energy_mev_per_atom": 88.8}, "vibrations": {"method": "Our sums over the same harmonic r²SCAN+rVV10 modes and Allen–Feldman diffusivities of our DFT code, with the cells pooled. A participation ratio is 1 where all atoms share a mode's energy equally.", "known_error": "They weren't checked against measurements. In four cells of various glasses, VASP's wavenumbers agreed within about 5 cm⁻¹ (root mean square). So small a cell describes the lowest band poorly, and overstates a localised mode's participation ratio.", "columns": ["per cent of the modes", "their mean diffusivity in mm²/s", "per cent of the conductivity at 300 K", "their mean participation ratio at Γ", "per cent of the infrared intensity at Γ, by the Born charges of every cell"], "by_wavenumber_per_cm": {"0 to 100": [8.4, 0.518, 17.8, 0.13, 1.1], "100 to 200": [14.4, 0.388, 22.2, 0.27, 6.2], "200 to 300": [12.5, 0.411, 18.9, 0.43, 5.2], "300 to 400": [12.2, 0.384, 15.4, 0.4, 5.6], "400 to 500": [11.7, 0.382, 12.8, 0.4, 9.9], "500 to 600": [7.9, 0.299, 5.8, 0.35, 7.0], "600 to 700": [6.3, 0.167, 2.0, 0.24, 6.1], "700 to 800": [6.8, 0.177, 1.9, 0.22, 14.5], "800 to 900": [6.8, 0.17, 1.4, 0.17, 15.7], "900 to 1000": [6.6, 0.193, 1.2, 0.15, 17.1], "1000 to 1100": [4.6, 0.177, 0.6, 0.1, 8.4], "1100 to 1200": [1.7, 0.071, 0.1, 0.04, 2.9], "1200 to 1300": [0.1, 0.023, 0.0, 0.02, 0.3]}}, "dielectric_response": {"method": "Perturbation theory in r²SCAN+rVV10 by our DFT code, on a shifted 2×2×2 mesh, with the ions' part from the harmonic modes at Γ. One soft mode can dominate that part in a cell, so these are medians over every cell.", "known_error": "These weren't themselves checked against measurements. In 356 oxide cells both constants were a median 2% above those of a method in VASP, whose static constant erred by about 25% against measured oxides. That one was 1.6 to 1.8 times too high for five of nine films with much La or Zr, and only 0.4 to 0.6 of the four highest measured constants, those of Nb₂O₅, SrTa₂O₆, LaLuO₃ and a bismuth borate.", "electronic_dielectric_constant": 4.27, "static_dielectric_constant": 15.7, "mean_born_charges_e": {"La": 4.03, "N": -2.63, "O": -2.27, "Si": 3.15}}, "run_times": ["r²SCAN+rVV10 relaxation, perturbation theory with a field and Allen–Feldman sums in our DFT code, 6 runs (101 to 103 atoms): 473 to 613 s each on 16 vCPUs (AMD EPYC)."]}